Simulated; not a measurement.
{"series": "The ions of Nb(O)Meₙ, in the gas", "what_changes": "the number of Me ligands, n", "about": "These values are gathered from the members' own records, and the series may have further members that aren't given here. A pair of members is compared in the methods that have both. The methods disagree on it if two put it in opposite orders, each by more than any stated margin, and it's otherwise too close to tell if one is within that margin. Signs are counted likewise. A percentage is null where the mean size is within the margin. Agreement between methods doesn't show that they're right.", "quantities": [{"quantity": "the vertical ionisation energy, in eV", "methods_and_checks": ["Single points in PySCF, in a triple-zeta basis with diffuse functions (quadruple zeta for CCSD(T)), on ωB97X-D3(BJ) structures, with a shared spin–orbit shift and, unless the value is vertical, zero-point energy. A member may never have been made. The check that follows covers only the members that are marked as within it. On 24 measured vertical ionisation energies of transition metals' compounds (d⁰ and d¹⁰ halides and oxides, metallocenes and two carbonyls), ωB97M-V is off by a mean of 0.22 eV (2.3%), which passes the limit of 5% that was set beforehand, as do its trends."], "members": [{"member": "NbO", "ωB97M-V": 7.02, "PBE0-D3(BJ)": 7.31, "r²SCAN-D4": 7.48, "B2GP-PLYP-D3(BJ)": 7.1, "CCSD(T)": 7.18}, {"member": "Nb(O)Me", "ωB97M-V": 7.31, "PBE0-D3(BJ)": 7.42, "r²SCAN-D4": 7.43, "B2GP-PLYP-D3(BJ)": 7.26, "CCSD(T)": 7.33}, {"member": "Nb(O)Me2", "ωB97M-V": 7.61, "PBE0-D3(BJ)": 7.59, "r²SCAN-D4": 7.52, "B2GP-PLYP-D3(BJ)": 7.47, "CCSD(T)": 7.55}, {"member": "Nb(O)Me3", "ωB97M-V": 10.22, "PBE0-D3(BJ)": 9.88, "r²SCAN-D4": 9.63, "B2GP-PLYP-D3(BJ)": 9.95, "CCSD(T)": 10.12}], "agreement": {"margin": 0.05, "all methods": {"on_each_member's_sign": {"agree": 4, "disagree": 0}, "on_each_pair's_order": {"agree": 4, "disagree": 0, "too_close_to_tell": 2}}, "PBE0-D3(BJ) against ωB97M-V": {"on_each_member's_sign": {"agree": 4, "disagree": 0}, "on_each_pair's_order": {"agree": 6, "disagree": 0}, "mean_difference": 0.01, "mean_absolute_difference_as_percent_of_the_mean_size": 2.4, "mean_absolute_difference_in_changes_between_members_as_percent_of_their_mean_size": 20.4}, "r²SCAN-D4 against ωB97M-V": {"on_each_member's_sign": {"agree": 4, "disagree": 0}, "on_each_pair's_order": {"agree": 4, "disagree": 0, "too_close_to_tell": 2}, "mean_difference": -0.025, "mean_absolute_difference_as_percent_of_the_mean_size": 3.9, "mean_absolute_difference_in_changes_between_members_as_percent_of_their_mean_size": 33.9}, "B2GP-PLYP-D3(BJ) against ωB97M-V": {"on_each_member's_sign": {"agree": 4, "disagree": 0}, "on_each_pair's_order": {"agree": 6, "disagree": 0}, "mean_difference": -0.095, "mean_absolute_difference_as_percent_of_the_mean_size": 1.7, "mean_absolute_difference_in_changes_between_members_as_percent_of_their_mean_size": 11.5}, "CCSD(T) against ωB97M-V": {"on_each_member's_sign": {"agree": 4, "disagree": 0}, "on_each_pair's_order": {"agree": 6, "disagree": 0}, "mean_difference": 0.005, "mean_absolute_difference_as_percent_of_the_mean_size": 1.1, "mean_absolute_difference_in_changes_between_members_as_percent_of_their_mean_size": 8.7}}}, {"quantity": "the adiabatic ionisation energy, in eV", "methods_and_checks": ["Single points in PySCF, in a triple-zeta basis with diffuse functions (quadruple zeta for CCSD(T)), on ωB97X-D3(BJ) structures, with a shared spin–orbit shift and, unless the value is vertical, zero-point energy. A member may never have been made. Each ion has the lowest form that any start reached. Other isomers weren't searched for, and may lie lower. The check that follows covers only the members that are marked as within it. On 23 measured adiabatic ionisation energies of transition metals' compounds (small oxides, carbonyls, Cp compounds and three monofluorides), ωB97M-V is off by a mean of 0.22 eV (2.9%), which passes the limit of 5% that was set beforehand, as do its trends."], "members": [{"member": "NbO", "note": "It's within the check.", "ωB97M-V": 6.98, "PBE0-D3(BJ)": 7.26, "r²SCAN-D4": 7.47, "B2GP-PLYP-D3(BJ)": 7.11, "CCSD(T)": 7.18}, {"member": "Nb(O)Me", "ωB97M-V": 7.23, "PBE0-D3(BJ)": 7.33, "r²SCAN-D4": 7.37, "B2GP-PLYP-D3(BJ)": 7.24, "CCSD(T)": 7.31}, {"member": "Nb(O)Me2", "ωB97M-V": 7.37, "PBE0-D3(BJ)": 7.33, "r²SCAN-D4": 7.29, "B2GP-PLYP-D3(BJ)": 7.24, "CCSD(T)": 7.33}, {"member": "Nb(O)Me3", "ωB97M-V": 9.32, "PBE0-D3(BJ)": 9.18, "r²SCAN-D4": 9.05, "B2GP-PLYP-D3(BJ)": 9.17, "CCSD(T)": 9.28}], "agreement": {"margin": 0.05, "all methods": {"on_each_member's_sign": {"agree": 4, "disagree": 0}, "on_each_pair's_order": {"agree": 3, "disagree": 3}}, "PBE0-D3(BJ) against ωB97M-V": {"on_each_member's_sign": {"agree": 4, "disagree": 0}, "on_each_pair's_order": {"agree": 5, "disagree": 0, "too_close_to_tell": 1}, "mean_difference": 0.05, "mean_absolute_difference_as_percent_of_the_mean_size": 1.8, "mean_absolute_difference_in_changes_between_members_as_percent_of_their_mean_size": 19.6}, "r²SCAN-D4 against ωB97M-V": {"on_each_member's_sign": {"agree": 4, "disagree": 0}, "on_each_pair's_order": {"agree": 3, "disagree": 3}, "mean_difference": 0.07, "mean_absolute_difference_as_percent_of_the_mean_size": 3.2, "mean_absolute_difference_in_changes_between_members_as_percent_of_their_mean_size": 34.9}, "B2GP-PLYP-D3(BJ) against ωB97M-V": {"on_each_member's_sign": {"agree": 4, "disagree": 0}, "on_each_pair's_order": {"agree": 5, "disagree": 0, "too_close_to_tell": 1}, "mean_difference": -0.035, "mean_absolute_difference_as_percent_of_the_mean_size": 1.4, "mean_absolute_difference_in_changes_between_members_as_percent_of_their_mean_size": 13.7}, "CCSD(T) against ωB97M-V": {"on_each_member's_sign": {"agree": 4, "disagree": 0}, "on_each_pair's_order": {"agree": 5, "disagree": 0, "too_close_to_tell": 1}, "mean_difference": 0.05, "mean_absolute_difference_as_percent_of_the_mean_size": 1.2, "mean_absolute_difference_in_changes_between_members_as_percent_of_their_mean_size": 11.7}}}, {"quantity": "the adiabatic electron affinity, in eV", "methods_and_checks": ["Single points in PySCF, in a triple-zeta basis with diffuse functions (quadruple zeta for CCSD(T)), on ωB97X-D3(BJ) structures, with a shared spin–orbit shift and, unless the value is vertical, zero-point energy. A member may never have been made. Each ion has the lowest form that any start reached. Other isomers weren't searched for, and may lie lower. The check that follows covers only the members that are marked as within it. On 36 measured adiabatic electron affinities of transition metals' compounds (mostly oxides and carbonyls, with only two halides), ωB97M-V is off by a mean of 0.20 eV (9.8%), which passes the limit of 12% that was set beforehand, as do its trends."], "members": [{"member": "NbO", "note": "It's within the check. In the reference determinant of B2GP-PLYP-D3(BJ), NbO⁻ is a mixture of spins (⟨S²⟩ is 2.24, against 2.00 for a pure triplet), which makes B2GP-PLYP-D3(BJ) less sure.", "ωB97M-V": 1.16, "PBE0-D3(BJ)": 0.93, "r²SCAN-D4": 0.87, "B2GP-PLYP-D3(BJ)": 1.02, "CCSD(T)": 1.26}, {"member": "Nb(O)Me", "note": "The doublet of Nb(O)Me⁻ lies too close to its quartet to be sure of its spin.", "ωB97M-V": 0.99, "PBE0-D3(BJ)": 0.99, "r²SCAN-D4": 0.96, "B2GP-PLYP-D3(BJ)": 0.89, "CCSD(T)": 1.03}, {"member": "Nb(O)Me2", "note": "The methods disagree on the spin of Nb(O)Me2⁻: the singlet is lower in B2GP-PLYP-D3(BJ), by up to 0.05 eV. The relaxed Nb(O)Me2⁻ is taken as the triplet in every method.", "ωB97M-V": 1.04, "PBE0-D3(BJ)": 0.99, "r²SCAN-D4": 0.9, "B2GP-PLYP-D3(BJ)": 0.91, "CCSD(T)": 1.03}, {"member": "Nb(O)Me3", "ωB97M-V": 0.73, "PBE0-D3(BJ)": 0.59, "r²SCAN-D4": 0.5, "B2GP-PLYP-D3(BJ)": 0.54, "CCSD(T)": 0.67}], "agreement": {"margin": 0.05, "all methods": {"on_each_member's_sign": {"agree": 4, "disagree": 0}, "on_each_pair's_order": {"agree": 3, "disagree": 2, "too_close_to_tell": 1}}, "PBE0-D3(BJ) against ωB97M-V": {"on_each_member's_sign": {"agree": 4, "disagree": 0}, "on_each_pair's_order": {"agree": 3, "disagree": 2, "too_close_to_tell": 1}, "mean_difference": -0.105, "mean_absolute_difference_as_percent_of_the_mean_size": 10.7, "mean_absolute_difference_in_changes_between_members_as_percent_of_their_mean_size": 58.2}, "r²SCAN-D4 against ωB97M-V": {"on_each_member's_sign": {"agree": 4, "disagree": 0}, "on_each_pair's_order": {"agree": 3, "disagree": 1, "too_close_to_tell": 2}, "mean_difference": -0.172, "mean_absolute_difference_as_percent_of_the_mean_size": 17.6, "mean_absolute_difference_in_changes_between_members_as_percent_of_their_mean_size": 64.9}, "B2GP-PLYP-D3(BJ) against ωB97M-V": {"on_each_member's_sign": {"agree": 4, "disagree": 0}, "on_each_pair's_order": {"agree": 5, "disagree": 0, "too_close_to_tell": 1}, "mean_difference": -0.14, "mean_absolute_difference_as_percent_of_the_mean_size": 14.3, "mean_absolute_difference_in_changes_between_members_as_percent_of_their_mean_size": 20.9}, "CCSD(T) against ωB97M-V": {"on_each_member's_sign": {"agree": 4, "disagree": 0}, "on_each_pair's_order": {"agree": 5, "disagree": 0, "too_close_to_tell": 1}, "mean_difference": 0.0175, "mean_absolute_difference_as_percent_of_the_mean_size": 5.4, "mean_absolute_difference_in_changes_between_members_as_percent_of_their_mean_size": 39.6}}}, {"quantity": "the peak of the total cross section for ionisation by electrons, in Å²", "methods_and_checks": ["The binary-encounter-Bethe (BEB) model, on PySCF's Hartree–Fock orbitals with its threshold moved to DFT's ionisation energy, or on G₀W₀'s levels from ωB97X-D3(BJ). Both have core potentials beyond Ne. On 1 measured peak cross section of a transition metal's compound, BEB on Hartree–Fock's levels is off by 0.30 Å² (2.0%), but that is too few to judge."], "members": [{"member": "NbO", "BEB on Hartree–Fock's levels": 6.87, "BEB on G₀W₀'s levels": 7.9}, {"member": "Nb(O)Me", "BEB on Hartree–Fock's levels": 9.51, "BEB on G₀W₀'s levels": 11.0}, {"member": "Nb(O)Me2", "BEB on Hartree–Fock's levels": 12.0, "BEB on G₀W₀'s levels": 13.7}, {"member": "Nb(O)Me3", "BEB on Hartree–Fock's levels": 14.7, "BEB on G₀W₀'s levels": 16.6}], "agreement": {"BEB on G₀W₀'s levels against BEB on Hartree–Fock's levels": {"on_each_member's_sign": {"agree": 4, "disagree": 0}, "on_each_pair's_order": {"agree": 6, "disagree": 0}, "mean_difference": 1.53, "mean_absolute_difference_as_percent_of_the_mean_size": 14.2, "mean_absolute_difference_in_changes_between_members_as_percent_of_their_mean_size": 10.9}}}, {"quantity": "the mean static electronic polarisability, in Å³", "methods_and_checks": ["ωB97M-V without its VV10 term, in PySCF, with all electrons in x2c-TZVPPall and diffuse functions. The polarisability is the electronic part alone, from the dipole in small static fields. The check that follows covers only the members that are marked as within it. On 16 measured polarisabilities (of hydrides, halides, three metallocenes and OsO4), ωB97M-V is off by a mean of 0.31 Å³ (3.6%), which passes the limit of 6% that was set beforehand, as do its trends."], "members": [{"member": "NbO", "ωB97M-V": 15.2}, {"member": "Nb(O)Me", "ωB97M-V": 12.1}, {"member": "Nb(O)Me2", "ωB97M-V": 11.7}, {"member": "Nb(O)Me3", "ωB97M-V": 12.9}]}]}